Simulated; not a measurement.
{"material": "amorphous Si₅₄Al₂₉B₁₇ oxide", "family": "silicate glasses and oxynitrides", "design": {"base": "Si", "second": "B", "second_percent": 17, "third": "Al", "third_percent": 29, "fourth": null, "fourth_percent": 0, "nitrogen": 0}, "nominal_atomic_percent": {"Al": 10.47, "B": 6.14, "O": 63.9, "Si": 19.49}, "method": "One cell of this glass, which learned potentials quenched from the melt and DFT then relaxed. One cell's values scatter about the glass's. Springs kept the hot anions from pairing. So fast a quench leaves more disorder than a real glass has, and the composition may really crystallise or unmix. VASP then calculated the cells in r²SCAN+rVV10 at one k-point, without spin. A cell counts as relaxed if no force is over 0.15 eV/Å. A learned potential proposes how the ions follow a strain or a field, and directions in which it slides are pinned. That can leave one cell's modulus a fifth too high. The moduli are Voigt's averages, an upper bound. Neighbours are counted within 1.32 times the cation's usual distance to its three nearest anions, and their means are over the cations. The mean bond length averages each kind of bond's median. The formation energy is from the elements' crystals and molecules, whose runs had their own cutoff and k-meshes, with no correction. The electrons' responses are plain r²SCAN's. The spectrum is of independent electrons on a finer mesh, with the empty bands raised by HSE06's shift. Tauc's line is fitted where α is 30,000 to 200,000 per cm, and no gap is given where it ends well below the cells' lowest transitions. The index is at 633 nm, from ε∞ in a finite field, with that spectrum's dispersion.", "check_against_measurements": {"summary": "Against measurements on dense films and bulk glasses of oxides and oxynitrides, this method's mean error, and its root-mean-square error in a change, were: density 1% low and 5% (45 cases); Young's modulus 18% low and 21% (29 cases); index 1% high and 3% (34 cases); dielectric constant κ 3% low and 37% (76 cases); Tauc gap 13% low and 23% (31 cases, and 1 with no value). Over amorphous materials of all sorts, they were 1% high and 2% for 50 bond lengths, and 1% high and 13% for 53 coordination numbers. No formation energy or thermal conductivity was compared.", "properties": {"density": {"bar": "met", "least_change_taken_as_resolved": "12%"}, "Young's modulus": {"bar": "missed, with an error in a change of 21% (23% among films), against a bar of 11% and 64% for predicting no change", "least_change_taken_as_resolved": "26%"}, "refractive index": {"bar": "missed, with an error in a change of 4.1% among films, against a bar of 3.5% and 19% for predicting no change", "least_change_taken_as_resolved": "7%"}, "dielectric constant κ": {"bar": "missed, with an error in a change of 37% (45% among films), against a bar of 15% and 90% for predicting no change", "least_change_taken_as_resolved": "57%"}, "Tauc gap": {"bar": "missed, with an error in a change of 23%, against a bar of 9% and 39% for predicting no change", "least_change_taken_as_resolved": "26%"}, "mean bond length": {"bar": "missed, with an error in a change of 2.7% among films, against a bar of 2% and 22% for predicting no change", "least_change_taken_as_resolved": "4%"}, "mean coordination number": {"bar": "missed, with an error in a change of 13% (15% among films), against a bar of 10% and 69% for predicting no change", "least_change_taken_as_resolved": "17%"}}}, "atoms_in_the_cell": {"Al": 10, "B": 6, "O": 62, "Si": 19}, "density_g_per_cm3": 2.194, "youngs_modulus_gpa": 53.056, "mean_coordination": 3.8, "mean_bond_length_angstrom": 1.619, "formation_energy_ev_per_atom": -2.912, "static_dielectric_constant": 4.517, "refractive_index": 1.481, "tauc_gap_ev": 6.704, "bulk_modulus_gpa": 32.392, "shear_modulus_gpa": 21.62, "electronic_dielectric_constant": 2.17, "hse06_gap_between_levels_at_gamma_ev": 5.809, "failures": [], "structure_from_the_learned_potential": {"cubic_cell_side_angstrom": 11.222, "positions_angstrom": {"Al": [[2.931, 4.105, 5.677], [3.3, 8.097, 1.308], [4.615, 5.519, 8.086], [7.051, 9.918, 6.455], [1.507, 9.115, 8.567], [7.343, 4.119, 9.649], [2.469, 10.364, 0.373], [5.001, 7.997, 3.978], [1.562, 1.888, 7.281], [5.601, 10.174, 11.17]], "B": [[4.204, 10.304, 8.984], [8.618, 4.3, 6.908], [7.601, 9.199, 3.394], [1.848, 4.591, 2.921], [5.39, 7.505, 6.434], [8.229, 2.287, 0.433]], "O": [[3.465, 4.905, 7.061], [2.944, 0.698, 11.141], [8.469, 9.478, 2.373], [4.259, 7.092, 2.408], [7.025, 9.261, 0.137], [10.73, 6.107, 3.488], [10.524, 3.362, 9.6], [6.941, 3.246, 4.379], [10.632, 0.7, 9.965], [5.495, 4.993, 3.169], [1.265, 5.08, 10.167], [8.738, 3.123, 6.221], [5.776, 8.82, 6.279], [1.005, 2.35, 0.044], [0.95, 0.405, 6.766], [8.286, 9.707, 7.637], [10.804, 9.617, 8.725], [10.411, 9.83, 6.085], [8.055, 4.38, 8.112], [7.864, 9.898, 4.621], [3.653, 5.761, 9.689], [5.537, 4.357, 9.308], [9.151, 5.422, 6.261], [8.819, 7.43, 0.81], [1.751, 7.526, 9.137], [7.636, 2.634, 10.497], [6.544, 8.399, 3.297], [7.56, 1.937, 1.564], [4.941, 5.181, 0.622], [6.427, 0.362, 3.31], [11.089, 5.269, 7.97], [0.674, 4.116, 2.448], [9.84, 7.606, 7.516], [0.358, 6.614, 5.886], [10.088, 5.966, 10.288], [9.648, 9.786, 0.006], [1.301, 10.289, 4.445], [9.611, 2.228, 0.593], [1.891, 5.175, 4.246], [5.38, 10.486, 9.394], [5.184, 2.485, 2.525], [5.496, 6.9, 7.646], [4.902, 6.898, 5.311], [9.542, 3.708, 3.711], [3.523, 3.217, 10.743], [2.395, 6.949, 0.433], [7.63, 5.36, 10.825], [8.683, 1.302, 4.369], [9.542, 4.995, 1.431], [2.146, 9.439, 1.942], [6.742, 0.353, 6.018], [1.527, 9.088, 6.833], [3.756, 9.222, 3.909], [1.668, 3.04, 6.087], [2.984, 4.66, 2.202], [3.007, 10.117, 8.693], [1.557, 7.747, 3.783], [1.09, 9.911, 10.567], [3.996, 9.343, 0.264], [5.533, 0.389, 0.855], [2.132, 1.97, 8.892], [4.234, 3.386, 4.798]], "Si": [[10.384, 6.233, 6.902], [10.372, 4.691, 2.76], [2.172, 6.413, 10.167], [7.424, 0.314, 4.568], [8.441, 8.989, 0.81], [5.453, 3.479, 3.796], [6.145, 1.29, 1.998], [10.734, 2.168, 10.679], [4.411, 4.504, 10.501], [4.407, 5.46, 2.114], [8.503, 2.893, 4.64], [2.192, 9.242, 3.62], [0.779, 10.239, 6.005], [10.761, 10.342, 10.233], [9.77, 9.205, 7.434], [8.958, 5.943, 0.233], [11.014, 4.906, 9.522], [2.406, 2.055, 10.475], [0.8, 6.471, 4.379]]}}, "structure_relaxed_by_dft": {"cubic_cell_side_angstrom": 11.209, "positions_angstrom": {"Al": [[2.908, 4.124, 5.679], [3.298, 8.084, 1.31], [4.597, 5.524, 8.088], [7.032, 9.925, 6.458], [1.501, 9.101, 8.566], [7.324, 4.115, 9.62], [2.469, 10.348, 0.362], [4.995, 7.974, 3.954], [1.538, 1.901, 7.265], [5.595, 10.16, 11.157]], "B": [[4.216, 10.27, 8.96], [8.615, 4.296, 6.891], [7.601, 9.174, 3.404], [1.858, 4.577, 2.924], [5.367, 7.527, 6.449], [8.207, 2.295, 0.43]], "O": [[3.437, 4.922, 7.065], [2.941, 0.69, 11.101], [8.476, 9.463, 2.388], [4.268, 7.077, 2.4], [7.024, 9.259, 0.153], [10.732, 6.096, 3.472], [10.502, 3.359, 9.589], [6.932, 3.212, 4.379], [10.616, 0.697, 9.951], [5.51, 4.973, 3.164], [1.257, 5.06, 10.172], [8.738, 3.113, 6.208], [5.736, 8.85, 6.315], [1.0, 2.347, 0.05], [0.943, 0.415, 6.754], [8.267, 9.703, 7.635], [10.785, 9.608, 8.707], [10.394, 9.816, 6.073], [8.042, 4.387, 8.091], [7.85, 9.875, 4.639], [3.638, 5.755, 9.683], [5.525, 4.359, 9.282], [9.157, 5.414, 6.238], [8.81, 7.415, 0.819], [1.724, 7.503, 9.129], [7.621, 2.634, 10.472], [6.547, 8.368, 3.305], [7.522, 1.976, 1.566], [4.95, 5.162, 0.618], [6.44, 0.345, 3.296], [11.088, 5.266, 7.956], [0.686, 4.095, 2.453], [9.822, 7.597, 7.506], [0.364, 6.625, 5.871], [10.072, 5.972, 10.257], [9.645, 9.767, 0.012], [1.299, 10.275, 4.442], [9.59, 2.214, 0.596], [1.897, 5.167, 4.252], [5.387, 10.473, 9.382], [5.147, 2.458, 2.553], [5.473, 6.912, 7.662], [4.898, 6.912, 5.314], [9.525, 3.701, 3.693], [3.517, 3.212, 10.726], [2.389, 6.937, 0.444], [7.621, 5.344, 10.808], [8.695, 1.287, 4.354], [9.555, 4.979, 1.407], [2.148, 9.439, 1.929], [6.74, 0.373, 6.007], [1.523, 9.079, 6.831], [3.764, 9.211, 3.884], [1.64, 3.055, 6.071], [2.996, 4.652, 2.211], [3.019, 10.071, 8.684], [1.575, 7.734, 3.757], [1.094, 9.89, 10.534], [3.995, 9.323, 0.253], [5.517, 0.39, 0.853], [2.105, 1.979, 8.872], [4.224, 3.409, 4.818]], "Si": [[10.381, 6.232, 6.888], [10.369, 4.678, 2.746], [2.159, 6.399, 10.164], [7.428, 0.31, 4.56], [8.441, 8.975, 0.822], [5.442, 3.466, 3.808], [6.127, 1.287, 2.002], [10.716, 2.163, 10.667], [4.407, 4.496, 10.483], [4.42, 5.446, 2.111], [8.503, 2.876, 4.629], [2.195, 9.239, 3.607], [0.775, 10.227, 6.0], [10.748, 10.325, 10.214], [9.748, 9.195, 7.424], [8.95, 5.933, 0.226], [11.0, 4.9, 9.506], [2.396, 2.054, 10.456], [0.809, 6.47, 4.368]]}}, "run_times": ["melt and quench on the learned potential PET-MAD-S 1.6 (with VASP's single points, to correct its pressure), 6 runs (97 atoms): 4,519 to 4,938 s each on 4 vCPUs (Intel Xeon).", "r²SCAN+rVV10 relaxation in VASP, 6 runs (97 atoms): 233 to 867 s each on 16 vCPUs (AMD EPYC, Intel Xeon).", "r²SCAN response to a field in VASP, 4 runs (97 atoms): 610 to 1,433 s each on 16 vCPUs (AMD EPYC, Intel Xeon).", "r²SCAN+rVV10 force constants in VASP, 4 runs (97 atoms): 387 to 766 s each on 16 vCPUs (AMD EPYC).", "r²SCAN+rVV10 elastic constants in VASP, 6 runs (97 atoms): 587 to 1,064 s each on 16 vCPUs (AMD EPYC, Intel Xeon).", "HSE06 levels in VASP, 4 runs (97 atoms): 97 to 496 s each on 16 vCPUs (AMD EPYC).", "r²SCAN optical spectrum in VASP, 4 runs (97 atoms): 393 to 819 s each on 16 vCPUs (AMD EPYC).", "r²SCAN response to a field in VASP (again, by damped steps, as the Born charges had missed their sum rule), 2 runs (97 atoms): 1,692 to 2,587 s each on 16 vCPUs (AMD EPYC)."]}